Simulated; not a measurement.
{"material": "TaB₂ on In₂AsP(001)", "family": "semiconductors under one contact", "design": {"semiconductor": "In2AsP", "face": "(001)", "contact": "TaB2"}, "name": "TaB₂ on In₂AsP(001)", "semiconductor": "In2AsP", "semiconductor_face": "(001)", "contact": "TaB2", "contact_structure": "AlB₂ type", "contact_space_group": "P6/mmm", "spin": "none, so any magnetic order is left out", "terminating_element": null, "segregated_element": null, "method": "Periodic cells of alternating semiconductor and contact, each with two interfaces and its own orientation of the contact, which takes the strain. The learned potential PET-MAD chose each cell's endings and arrangement. Our DFT code then relaxed all but the semiconductor's middle in r²SCAN (PAW, 480 eV). A barrier joins r²SCAN's Fermi level to the bulk's HSE06 band edges through the electrostatic potential in that middle, with spin–orbit coupling in the valence edge. It and the interface energy are means of the cell's two interfaces. The interface energy is against the bulk semiconductor and the strained contact, whose strain energy is the learned potential's, at the chemical potentials given, which are in the middle of any range that is left free, and against the pure element for any added atoms. That with no reservoir has each cell at the potentials that favour it least, of those that the two crystals allow with the difference between the two mixed elements held as given. A relaxation has settled once its forces are under 0.12 eV/Å and the next step promises under 0.03 eV, or once they are under 0.35 eV/Å and two steps have gained under 0.03 eV.", "check_against_measurements": {"summary": "The calculated electron barriers were compared with 84 published values, for cleanly laid metals and a few silicides on 16 semiconductors, and their difference between two semiconductors under one contact was 0.42 eV off (root mean square), or 0.38 eV without two partly finished cases. Diamond, SiC, GaN and ZnO were then set aside, as their barriers had been 0.6 to 1.2 eV off in separate checks of changing the contact, and on the other eleven it was 0.30 eV off, against 0.58 eV for predicting none, with barriers that were 0.16 eV too low on average, and nearly 0.4 eV on ZnS, ZnTe and CdTe. The difference between two contacts on one III–V crystal was worse than predicting none, and so was that between two nitrides or other such compounds on Si or Ge. On Ge, counting a later comparison, six of the seven contacts that were calculated under 0.35 eV measure 0.49 to 0.60. The ordered alloys, InAs, GaSb, AlSb, AlP, BP, BAs, BeTe, CdSe, the polar faces of CdS, compound contacts on any of these but Si and Ge, hole barriers, interface energies and the effect of changing the face are unchecked.", "properties": {"electron barrier": {"bar": "missed, with an error in a change of 0.42 eV, against a bar of 0.40 and 1.50 for predicting no change, once two partly finished cases are counted", "least_change_taken_as_resolved": "0.45 eV"}}, "failed": {"a barrier's change between two contacts on one III–V crystal": "an error in a change of 0.22 eV, against a bar of 0.40 and 0.17 for predicting no change", "a barrier's change between two nitrides or other such compounds on Si or Ge": "an error in a change of 0.36 eV, against a bar of 0.40 and 0.26 for predicting no change"}}, "notes": ["arsenic's chemical potential is against its layers as r²SCAN relaxed them, which lie much further apart than in grey arsenic", "every interface is clean and at 0 K; the search lets the outer 3 to 4 Å of each crystal mix, which for a reactive metal can take up most or all of the contact, as that may be only 11 Å thick", "the search is short and can miss the lowest arrangement, and the barriers have no image lowering or band bending", "the k-mesh is shifted to leave out the zone's centre, so states at a band's very edge aren't sampled; a negative barrier means that the Fermi level lies in the band, and its size is rough", "VASP supplied the band edges' small steps from the k-mesh to the true extrema, and the spin–orbit shift", "the two mixed elements' chemical potentials differ as the energies of formation of InAs and InP do, or as nearly as the contact allows", "In₂AsP is an ordered crystal, which stands for the alloy with equal parts"], "caution": "Some of these results are doubtful; see the notes after them.", "electron_barrier_eV": -0.08, "hole_barrier_eV": 0.83, "hse06_band_gap_eV": 0.75, "interface_energy_J_per_m2": 1.13, "interface_energy_with_no_reservoir_J_per_m2": 1.91, "values_are": "means over the cells", "cells_without_a_result": 0, "barrier_standard_error_eV": 0.08, "barrier_standard_error_is": "from the 0.14 eV by which such a contact's cells usually scatter", "chemical_potentials_against_the_elements_eV": {"In": -0.37, "As": -0.39, "P": -0.37, "Ta": -1.02, "B": -0.51}, "cells": [{"contact_face": "(10-10)", "contact_strains_percent": [2.5, -4.2], "area_angstrom2": 90.2, "formula": "As25B90In45P28Ta54", "electron_barrier_eV": 0.01, "hole_barrier_eV": 0.74, "interface_energy_J_per_m2": 0.93, "rough_electron_barriers_at_the_semiconductors_upper_and_lower_faces_from_the_field_in_its_middle_eV": [-0.05, 0.07], "k_mesh": [4, 4, 1], "largest_force_eV_per_angstrom": 0.099, "relaxation_settled": true, "thickest_mixed_layer_angstrom": 0.0, "contact_atoms": 144, "contact_atoms_over_3.6_angstrom_from_the_semiconductors": 98, "structure_from_the_learned_potential": {"lattice_angstrom": [[-8.495, 4.248, 0.0], [-4.247, -8.496, 0.0], [-1.447, 3.563, 43.988]], "species": ["Ta", "Ta", "Ta", "Ta", "Ta", "Ta", "Ta", "Ta", "Ta", "B", "B", "B", "B", "B", "B", "B", "B", "B", "B", "B", "B", "B", "B", "B", "B", "B", "B", "Ta", "Ta", "Ta", "Ta", "Ta", "Ta", "Ta", "Ta", "Ta", "P", "P", "P", "P", "P", "P", "In", "In", "In", "In", "In", "As", "As", "As", "As", "As", "In", "In", "In", "In", "In", "P", "P", "P", "P", "P", "In", "In", "In", "In", "In", "As", "As", "As", "As", "As", "In", "In", "In", "In", "In", "P", "P", "P", "P", "P", "In", "In", "In", "In", "In", "As", "As", "As", "As", "As", "In", "In", "In", "In", "In", "P", "P", "P", "P", "P", "In", "In", "In", "In", "In", "As", "As", "As", "As", "As", "In", "In", "In", "In", "In", "P", "P", "P", "P", "P", "In", "In", "In", "In", "In", "As", "As", "As", "As", "As", "P", "P", "Ta", "Ta", "Ta", "Ta", "Ta", "Ta", "Ta", "Ta", "Ta", "B", "B", "B", "B", "B", "B", "B", "B", "B", "B", "B", "B", "B", "B", "B", "B", "B", "B", "Ta", "Ta", "Ta", "Ta", "Ta", "Ta", "Ta", "Ta", "Ta", "B", "B", "B", "B", "B", "B", "B", "B", "B", "B", "B", "B", "B", "B", "B", "B", "B", "B", "Ta", "Ta", "Ta", "Ta", "Ta", "Ta", "Ta", "Ta", "Ta", "B", "B", "B", "B", "B", "B", "B", "B", "B", "B", "B", "B", "B", "B", "B", "B", "B", "B", "Ta", "Ta", "Ta", "Ta", "Ta", "Ta", "Ta", "Ta", "Ta", "B", "B", "B", "B", "B", "B", "B", "B", "B", "B", "B", "B", "B", "B", "B", "B", "B", "B"], "cartesian_positions_angstrom": [[-1.262, -2.449, -17.77], [-4.084, -8.104, -17.767], [-2.67, -5.273, -17.762], [-6.921, 0.389, -17.759], [-4.09, -1.026, -17.755], [-9.753, -5.277, -17.747], [-5.499, -3.857, -17.741], [-6.912, -6.681, -17.744], [-8.328, -2.443, -17.733], [-1.96, -0.318, -16.88], [-7.641, 2.506, -16.88], [-4.796, 1.102, -16.866], [-10.453, -3.148, -16.857], [-4.784, -5.98, -16.857], [-3.385, -3.155, -16.856], [-9.049, -0.332, -16.852], [-6.204, -1.735, -16.839], [-7.622, -4.561, -16.83], [-0.547, -1.037, -16.021], [-3.359, -6.689, -16.009], [-6.228, 1.799, -15.997], [-4.798, -2.444, -15.979], [-6.207, -5.261, -15.96], [-7.609, -1.012, -15.927], [-3.374, 0.398, -15.921], [-9.048, -3.882, -15.912], [-1.964, -3.876, -15.894], [-2.675, -1.724, -15.195], [-11.21, -4.584, -15.181], [-5.462, -7.402, -15.176], [-8.353, 1.106, -15.154], [-5.457, -0.292, -15.144], [-4.074, -4.589, -15.112], [-8.346, -6.005, -15.105], [-9.709, -1.775, -15.086], [-6.928, -3.108, -15.067], [-6.276, 1.818, -13.95], [-6.235, -5.347, -13.919], [-4.726, -2.353, -13.839], [-0.664, -1.113, -13.83], [-11.818, -2.446, -13.796], [-8.343, -2.468, -13.095], [-8.469, -0.009, -12.351], [-4.276, 0.479, -12.302], [-8.519, -4.764, -12.017], [-4.196, -4.275, -11.977], [-4.206, -8.221, -11.718], [-6.375, 0.033, -10.648], [-10.485, 0.037, -10.566], [-2.262, 0.057, -10.524], [-6.364, -4.282, -10.471], [-10.545, -4.309, -10.354], [-6.389, 2.011, -8.922], [-10.599, -2.07, -8.949], [-6.37, -6.363, -8.902], [-6.37, -2.07, -9.011], [-2.129, -2.112, -8.967], [-8.495, -6.372, -7.501], [-8.495, -2.124, -7.501], [-4.247, -6.372, -7.501], [-4.247, -2.124, -7.501], [-8.495, 2.124, -7.501], [-8.495, -4.248, -6.048], [-8.495, 0.0, -6.048], [-4.247, -4.248, -6.048], [-4.247, 0.0, -6.048], [0.0, 0.0, -6.048], [-10.618, -4.248, -4.501], [-10.618, 0.0, -4.501], [-6.371, -4.248, -4.501], [-6.371, 0.0, -4.501], [-2.124, 0.0, -4.501], [-6.371, 2.124, -2.952], [-10.618, -2.124, -2.952], [-6.371, -6.372, -2.952], [-6.371, -2.124, -2.952], [-2.124, -2.124, -2.952], [-8.495, -6.372, -1.5], [-8.495, -2.124, -1.5], [-4.247, -6.372, -1.5], [-4.247, -2.124, -1.5], [-8.495, 2.124, -1.5], [-8.495, -4.248, -0.047], [-8.495, 0.0, -0.047], [-4.247, -4.248, -0.047], [-4.247, 0.0, -0.047], [0.0, 0.0, -0.047], [-10.618, -4.248, 1.5], [-10.618, 0.0, 1.5], [-6.371, -4.248, 1.5], [-6.371, 0.0, 1.5], [-2.124, 0.0, 1.5], [-6.371, 2.124, 3.048], [-10.618, -2.124, 3.048], [-6.371, -6.372, 3.048], [-6.371, -2.124, 3.048], [-2.124, -2.124, 3.048], [-8.495, -6.372, 4.501], [-8.495, -2.124, 4.501], [-4.247, -6.372, 4.501], [-4.247, -2.124, 4.501], [-8.495, 2.124, 4.501], [-8.495, -4.248, 5.954], [-8.495, 0.0, 5.954], [-4.247, -4.248, 5.954], [-4.247, 0.0, 5.954], [0.0, 0.0, 5.954], [-10.618, -4.248, 7.501], [-10.618, 0.0, 7.501], [-6.371, -4.248, 7.501], [-6.371, 0.0, 7.501], [-2.124, 0.0, 7.501], [-6.395, 2.116, 9.006], [-10.639, -2.104, 9.091], [-6.292, -6.37, 9.022], [-6.336, -2.127, 9.029], [-2.199, -2.126, 9.051], [-4.213, 2.023, 10.368], [-8.537, 2.132, 10.44], [-8.428, -2.07, 10.509], [-4.297, -2.206, 10.582], [-4.27, -6.341, 10.615], [-8.665, -4.31, 11.706], [-4.237, -0.057, 11.968], [-8.382, 0.083, 11.973], [-8.458, 4.191, 12.008], [-4.449, -4.237, 12.289], [-6.253, 0.935, 13.317], [-10.533, -0.231, 13.376], [-10.514, -3.928, 13.801], [-2.17, -0.946, 13.819], [-7.663, -5.33, 13.996], [-4.793, -6.61, 14.275], [-6.226, -2.333, 14.301], [-5.579, 2.533, 15.448], [-11.114, -1.758, 15.449], [-9.846, 1.15, 15.469], [-8.39, 3.945, 15.474], [-5.558, -4.534, 15.479], [-8.372, -3.16, 15.519], [-6.93, -0.266, 15.53], [-2.676, 1.103, 15.533], [-4.098, -1.706, 15.571], [-7.703, 1.831, 16.275], [-3.418, -3.836, 16.277], [-9.048, -0.995, 16.278], [-4.825, 0.407, 16.296], [-4.8, -6.667, 16.319], [-6.251, -2.402, 16.354], [-7.67, -5.266, 16.367], [-10.497, -3.853, 16.362], [-1.993, -1.019, 16.395], [-10.484, -0.295, 17.196], [-11.908, -3.141, 17.216], [-6.234, -5.96, 17.226], [-9.083, -4.557, 17.224], [-6.252, 1.129, 17.227], [-9.083, 2.536, 17.232], [-7.665, -1.717, 17.231], [-4.833, -3.128, 17.233], [-3.405, -0.301, 17.251], [-4.108, -5.259, 18.103], [-6.957, 3.241, 18.116], [-4.124, 1.83, 18.12], [-9.786, -2.423, 18.114], [-8.373, 0.42, 18.118], [-1.28, 0.412, 18.122], [-6.956, -3.836, 18.122], [-5.543, -0.998, 18.133], [-2.698, -2.428, 18.139], [-7.664, -1.713, 19.035], [-6.249, 1.12, 19.035], [-9.078, -4.545, 19.04], [-4.83, -3.132, 19.035], [-3.414, -0.297, 19.047], [-6.237, -5.961, 19.036], [-10.489, -0.301, 19.024], [-9.072, 2.534, 19.042], [-11.909, -3.131, 19.035], [-6.245, -2.42, 19.941], [-4.83, 0.413, 19.945], [-7.659, -5.255, 19.937], [-3.412, -3.843, 19.937], [-1.994, -1.006, 19.941], [-4.823, -6.666, 19.941], [-9.076, -1.003, 19.934], [-7.661, 1.825, 19.942], [-10.493, -3.838, 19.932], [-4.119, -1.713, 20.835], [-2.702, 1.12, 20.831], [-5.535, -4.542, 20.831], [-9.784, 1.118, 20.832], [-8.366, 3.952, 20.834], [-11.195, -1.711, 20.828], [-6.953, -0.295, 20.832], [-5.538, 2.537, 20.83], [-8.367, -3.126, 20.832], [-6.245, -2.42, 21.732], [-4.83, 0.412, 21.732], [-7.66, -5.253, 21.73], [-3.411, -3.838, 21.73], [-1.995, -1.007, 21.732], [-4.826, -6.668, 21.731], [-9.075, -1.004, 21.73], [-7.661, 1.826, 21.733], [-10.491, -3.836, 21.73], [-4.827, -3.128, 22.629], [-3.412, -0.297, 22.628], [-6.243, -5.961, 22.627], [-10.488, -0.298, 22.631], [-9.074, 2.532, 22.631], [-11.904, -3.128, 22.627], [-7.66, -1.712, 22.63], [-6.245, 1.119, 22.63], [-9.076, -4.544, 22.628], [-2.7, -2.42, 23.525], [-1.286, 0.408, 23.522], [-4.115, -5.249, 23.522], [-8.365, 0.411, 23.53], [-6.951, 3.245, 23.525], [-9.781, -2.417, 23.525], [-5.536, -1.002, 23.526], [-4.122, 1.829, 23.524], [-6.95, -3.833, 23.524], [-4.824, -3.125, 24.419], [-3.412, -0.299, 24.417], [-6.245, -5.964, 24.414], [-10.485, -0.296, 24.429], [-9.075, 2.531, 24.426], [-11.904, -3.129, 24.417], [-7.662, -1.711, 24.425], [-6.245, 1.121, 24.424], [-9.076, -4.54, 24.421], [-3.403, -3.836, 25.322], [-1.994, -1.01, 25.326], [-4.827, -6.67, 25.31], [-9.075, -1.004, 25.336], [-7.659, 1.827, 25.329], [-10.489, -3.834, 25.322], [-6.243, -2.417, 25.322], [-4.83, 0.411, 25.324], [-7.662, -5.25, 25.314]]}, "structure_relaxed_in_r2scan": {"lattice_angstrom": [[-8.495, 4.248, 0.0], [-4.247, -8.496, 0.0], [-1.449, 3.585, 44.121]], "species": ["Ta", "Ta", "Ta", "Ta", "Ta", "Ta", "Ta", "Ta", "Ta", "B", "B", "B", "B", "B", "B", "B", "B", "B", "B", "B", "B", "B", "B", "B", "B", "B", "B", "Ta", "Ta", "Ta", "Ta", "Ta", "Ta", "Ta", "Ta", "Ta", "P", "P", "P", "P", "P", "P", "In", "In", "In", "In", "In", "As", "As", "As", "As", "As", "In", "In", "In", "In", "In", "P", "P", "P", "P", "P", "In", "In", "In", "In", "In", "As", "As", "As", "As", "As", "In", "In", "In", "In", "In", "P", "P", "P", "P", "P", "In", "In", "In", "In", "In", "As", "As", "As", "As", "As", "In", "In", "In", "In", "In", "P", "P", "P", "P", "P", "In", "In", "In", "In", "In", "As", "As", "As", "As", "As", "In", "In", "In", "In", "In", "P", "P", "P", "P", "P", "In", "In", "In", "In", "In", "As", "As", "As", "As", "As", "P", "P", "Ta", "Ta", "Ta", "Ta", "Ta", "Ta", "Ta", "Ta", "Ta", "B", "B", "B", "B", "B", "B", "B", "B", "B", "B", "B", "B", "B", "B", "B", "B", "B", "B", "Ta", "Ta", "Ta", "Ta", "Ta", "Ta", "Ta", "Ta", "Ta", "B", "B", "B", "B", "B", "B", "B", "B", "B", "B", "B", "B", "B", "B", "B", "B", "B", "B", "Ta", "Ta", "Ta", "Ta", "Ta", "Ta", "Ta", "Ta", "Ta", "B", "B", "B", "B", "B", "B", "B", "B", "B", "B", "B", "B", "B", "B", "B", "B", "B", "B", "Ta", "Ta", "Ta", "Ta", "Ta", "Ta", "Ta", "Ta", "Ta", "B", "B", "B", "B", "B", "B", "B", "B", "B", "B", "B", "B", "B", "B", "B", "B", "B", "B"], "cartesian_positions_angstrom": [[-1.258, -2.488, -17.878], [-4.075, -8.131, -17.913], [-2.674, -5.292, -17.88], [-6.925, 0.353, -17.902], [-4.094, -1.055, -17.886], [-9.751, -5.299, -17.891], [-5.493, -3.886, -17.914], [-6.902, -6.716, -17.866], [-8.327, -2.473, -17.848], [-1.965, -0.347, -16.972], [-7.629, 2.48, -16.985], [-4.787, 1.063, -16.98], [-10.451, -3.185, -16.95], [-4.775, -6.001, -16.958], [-3.376, -3.198, -16.936], [-9.042, -0.35, -16.914], [-6.211, -1.77, -16.962], [-7.624, -4.581, -16.958], [-0.526, -1.069, -16.124], [-3.365, -6.731, -16.119], [-6.237, 1.766, -16.111], [-4.79, -2.481, -16.075], [-6.179, -5.269, -16.082], [-7.612, -1.037, -16.012], [-3.376, 0.361, -16.021], [-9.054, -3.907, -16.017], [-1.961, -3.902, -15.971], [-2.656, -1.74, -15.29], [-11.22, -4.628, -15.241], [-5.437, -7.431, -15.252], [-8.333, 1.106, -15.211], [-5.476, -0.336, -15.292], [-4.106, -4.622, -15.169], [-8.329, -6.013, -15.305], [-9.751, -1.82, -15.186], [-6.909, -3.158, -15.2], [-6.143, 1.748, -14.01], [-6.312, -5.407, -13.965], [-4.729, -2.342, -13.912], [-0.662, -1.105, -13.846], [-11.835, -2.467, -13.818], [-8.334, -2.529, -13.196], [-8.531, -0.066, -12.46], [-4.345, 1.004, -11.788], [-8.53, -4.602, -11.81], [-4.213, -4.393, -12.06], [-4.196, -8.236, -11.735], [-6.493, 0.004, -10.626], [-10.511, 0.031, -10.619], [-2.233, 0.042, -10.496], [-6.298, -4.247, -10.439], [-10.606, -4.265, -10.257], [-6.407, 2.006, -8.908], [-10.608, -2.015, -8.936], [-6.357, -6.358, -8.904], [-6.36, -2.068, -8.982], [-2.132, -2.142, -8.979], [-8.495, -6.372, -7.501], [-8.495, -2.124, -7.501], [-4.247, -6.372, -7.501], [-4.247, -2.124, -7.501], [-8.495, 2.124, -7.501], [-8.495, -4.248, -6.048], [-8.495, 0.0, -6.048], [-4.247, -4.248, -6.048], [-4.247, 0.0, -6.048], [0.0, 0.0, -6.048], [-10.618, -4.248, -4.501], [-10.618, 0.0, -4.501], [-6.371, -4.248, -4.501], [-6.371, 0.0, -4.501], [-2.124, 0.0, -4.501], [-6.371, 2.124, -2.952], [-10.618, -2.124, -2.952], [-6.371, -6.372, -2.952], [-6.371, -2.124, -2.952], [-2.124, -2.124, -2.952], [-8.495, -6.372, -1.5], [-8.495, -2.124, -1.5], [-4.247, -6.372, -1.5], [-4.247, -2.124, -1.5], [-8.495, 2.124, -1.5], [-8.495, -4.248, -0.047], [-8.495, 0.0, -0.047], [-4.247, -4.248, -0.047], [-4.247, 0.0, -0.047], [0.0, 0.0, -0.047], [-10.618, -4.248, 1.5], [-10.618, 0.0, 1.5], [-6.371, -4.248, 1.5], [-6.371, 0.0, 1.5], [-2.124, 0.0, 1.5], [-6.371, 2.124, 3.048], [-10.618, -2.124, 3.048], [-6.371, -6.372, 3.048], [-6.371, -2.124, 3.048], [-2.124, -2.124, 3.048], [-8.495, -6.372, 4.501], [-8.495, -2.124, 4.501], [-4.247, -6.372, 4.501], [-4.247, -2.124, 4.501], [-8.495, 2.124, 4.501], [-8.495, -4.248, 5.954], [-8.495, 0.0, 5.954], [-4.247, -4.248, 5.954], [-4.247, 0.0, 5.954], [0.0, 0.0, 5.954], [-10.618, -4.248, 7.501], [-10.618, 0.0, 7.501], [-6.371, -4.248, 7.501], [-6.371, 0.0, 7.501], [-2.124, 0.0, 7.501], [-6.408, 2.115, 9.021], [-10.655, -2.103, 9.085], [-6.313, -6.368, 9.014], [-6.339, -2.125, 9.028], [-2.177, -2.125, 9.061], [-4.225, 2.078, 10.37], [-8.529, 2.168, 10.48], [-8.441, -2.043, 10.495], [-4.29, -2.175, 10.553], [-4.287, -6.334, 10.572], [-8.679, -4.254, 11.719], [-4.225, -0.015, 11.933], [-8.416, 0.097, 11.986], [-8.528, 4.252, 12.028], [-4.473, -4.24, 12.198], [-6.249, 0.929, 13.33], [-10.594, -0.246, 13.376], [-10.514, -3.924, 13.792], [-2.194, -0.95, 13.822], [-7.649, -5.37, 13.944], [-4.784, -6.599, 14.24], [-6.19, -2.39, 14.255], [-5.553, 2.548, 15.465], [-11.134, -1.793, 15.473], [-9.85, 1.141, 15.465], [-8.391, 3.961, 15.483], [-5.569, -4.56, 15.485], [-8.356, -3.184, 15.518], [-6.916, -0.305, 15.537], [-2.655, 1.106, 15.546], [-4.106, -1.715, 15.584], [-7.704, 1.82, 16.275], [-3.413, -3.839, 16.309], [-9.033, -1.004, 16.282], [-4.823, 0.391, 16.321], [-4.801, -6.706, 16.369], [-6.251, -2.411, 16.377], [-7.654, -5.258, 16.396], [-10.495, -3.866, 16.395], [-1.976, -1.01, 16.416], [-10.474, -0.303, 17.182], [-11.907, -3.157, 17.254], [-6.23, -5.972, 17.255], [-9.07, -4.553, 17.256], [-6.251, 1.112, 17.215], [-9.067, 2.538, 17.24], [-7.663, -1.732, 17.251], [-4.826, -3.144, 17.242], [-3.412, -0.313, 17.258], [-4.118, -5.265, 18.148], [-6.952, 3.227, 18.164], [-4.119, 1.814, 18.159], [-9.778, -2.434, 18.167], [-8.365, 0.405, 18.153], [-1.272, 0.408, 18.204], [-6.954, -3.842, 18.193], [-5.539, -1.017, 18.18], [-2.698, -2.434, 18.176], [-7.663, -1.721, 19.059], [-6.242, 1.115, 19.049], [-9.071, -4.548, 19.064], [-4.825, -3.138, 19.059], [-3.41, -0.304, 19.069], [-6.233, -5.97, 19.069], [-10.486, -0.312, 19.041], [-9.068, 2.529, 19.062], [-11.905, -3.143, 19.066], [-6.244, -2.433, 19.965], [-4.832, 0.401, 19.958], [-7.654, -5.263, 19.959], [-3.41, -3.847, 19.951], [-1.99, -1.013, 19.961], [-4.823, -6.674, 19.967], [-9.072, -1.013, 19.95], [-7.658, 1.817, 19.953], [-10.488, -3.843, 19.955], [-4.117, -1.72, 20.858], [-2.709, 1.112, 20.869], [-5.529, -4.554, 20.865], [-9.782, 1.108, 20.857], [-8.358, 3.94, 20.865], [-11.197, -1.714, 20.854], [-6.955, -0.301, 20.858], [-5.53, 2.529, 20.86], [-8.366, -3.14, 20.862], [-6.242, -2.422, 21.744], [-4.829, 0.401, 21.749], [-7.657, -5.26, 21.748], [-3.408, -3.842, 21.744], [-1.993, -1.014, 21.746], [-4.823, -6.679, 21.747], [-9.07, -1.012, 21.743], [-7.662, 1.818, 21.746], [-10.49, -3.844, 21.746], [-4.826, -3.136, 22.657], [-3.411, -0.302, 22.659], [-6.236, -5.967, 22.659], [-10.49, -0.305, 22.66], [-9.07, 2.52, 22.654], [-11.906, -3.134, 22.658], [-7.653, -1.717, 22.652], [-6.246, 1.112, 22.655], [-9.076, -4.551, 22.662], [-2.706, -2.425, 23.544], [-1.286, 0.407, 23.544], [-4.115, -5.252, 23.543], [-8.368, 0.401, 23.538], [-6.954, 3.235, 23.547], [-9.778, -2.422, 23.55], [-5.524, -1.017, 23.548], [-4.12, 1.819, 23.541], [-6.951, -3.842, 23.539], [-4.82, -3.13, 24.444], [-3.409, -0.304, 24.451], [-6.248, -5.972, 24.442], [-10.486, -0.296, 24.455], [-9.077, 2.517, 24.45], [-11.904, -3.135, 24.44], [-7.653, -1.717, 24.448], [-6.242, 1.114, 24.444], [-9.073, -4.552, 24.451], [-3.404, -3.846, 25.345], [-1.994, -1.014, 25.357], [-4.825, -6.676, 25.332], [-9.071, -1.0, 25.348], [-7.661, 1.82, 25.344], [-10.484, -3.845, 25.342], [-6.236, -2.426, 25.34], [-4.824, 0.401, 25.346], [-7.658, -5.257, 25.34]]}}, {"contact_face": "(10-11)", "contact_strains_percent": [3.1, -0.1], "area_angstrom2": 108.3, "formula": "As28B95In54P32Ta48", "electron_barrier_eV": -0.24, "hole_barrier_eV": 0.99, "interface_energy_J_per_m2": 1.22, "k_mesh": [4, 2, 1], "largest_force_eV_per_angstrom": 0.117, "relaxation_settled": true, "thickest_mixed_layer_angstrom": 0.0, "contact_atoms": 143, "contact_atoms_over_3.6_angstrom_from_the_semiconductors": 96, "structure_from_the_learned_potential": {"lattice_angstrom": [[0.0, 8.496, 0.0], [-12.742, 0.0, 0.0], [-0.311, 3.153, 40.709]], "species": ["B", "B", "B", "B", "B", "B", "B", "B", "Ta", "Ta", "Ta", "Ta", "Ta", "Ta", "Ta", "Ta", "B", "B", "B", "B", "B", "B", "B", "B", "B", "B", "B", "B", "B", "B", "B", "B", "Ta", "Ta", "Ta", "Ta", "Ta", "Ta", "Ta", "Ta", "B", "B", "B", "B", "B", "B", "B", "P", "P", "P", "P", "P", "P", "P", "P", "In", "In", "In", "In", "In", "In", "As", "As", "As", "As", "As", "As", "In", "In", "In", "In", "In", "In", "P", "P", "P", "P", "P", "P", "In", "In", "In", "In", "In", "In", "As", "As", "As", "As", "As", "As", "In", "In", "In", "In", "In", "In", "P", "P", "P", "P", "P", "P", "In", "In", "In", "In", "In", "In", "As", "As", "As", "As", "As", "As", "In", "In", "In", "In", "In", "In", "P", "P", "P", "P", "P", "P", "In", "In", "In", "In", "In", "In", "As", "As", "As", "As", "As", "As", "In", "In", "In", "In", "In", "In", "P", "P", "P", "P", "P", "P", "In", "In", "In", "In", "In", "In", "As", "As", "As", "As", "B", "B", "B", "B", "B", "B", "B", "B", "Ta", "Ta", "Ta", "Ta", "Ta", "Ta", "Ta", "Ta", "B", "B", "B", "B", "B", "B", "B", "B", "B", "B", "B", "B", "B", "B", "B", "B", "Ta", "Ta", "Ta", "Ta", "Ta", "Ta", "Ta", "Ta", "B", "B", "B", "B", "B", "B", "B", "B", "B", "B", "B", "B", "B", "B", "B", "B", "Ta", "Ta", "Ta", "Ta", "Ta", "Ta", "Ta", "Ta", "B", "B", "B", "B", "B", "B", "B", "B", "B", "B", "B", "B", "B", "B", "B", "B", "Ta", "Ta", "Ta", "Ta", "Ta", "Ta", "Ta", "Ta", "B", "B", "B", "B", "B", "B", "B", "B"], "cartesian_positions_angstrom": [[-5.256, 1.314, -17.846], [-11.649, 1.315, -17.843], [-3.67, 5.551, -17.843], [-0.492, 5.551, -17.842], [-2.082, 1.31, -17.833], [-8.452, 1.305, -17.822], [-10.044, 5.56, -17.814], [-6.861, 5.561, -17.815], [-5.241, 7.399, -17.498], [-11.662, 7.4, -17.495], [-0.489, 3.149, -17.486], [-3.673, 3.149, -17.486], [-2.081, 7.397, -17.492], [-10.046, 3.146, -17.476], [-6.857, 3.146, -17.479], [-8.451, 7.424, -17.379], [-6.84, 0.732, -17.148], [-10.064, 0.732, -17.144], [-2.082, 4.972, -17.152], [-11.64, 4.982, -17.14], [-5.265, 4.983, -17.141], [-3.67, 0.741, -17.146], [-0.494, 0.743, -17.143], [-8.452, 5.011, -17.102], [-6.767, 8.131, -15.767], [-10.136, 8.134, -15.764], [-8.45, 3.895, -15.714], [-0.502, 8.17, -15.706], [-3.658, 8.169, -15.705], [-5.27, 3.912, -15.686], [-11.633, 3.911, -15.683], [-2.081, 3.895, -15.68], [-3.643, 5.73, -15.49], [-5.288, 1.482, -15.482], [-0.516, 5.73, -15.489], [-11.614, 1.485, -15.477], [-8.447, 1.434, -15.48], [-2.082, 1.515, -15.458], [-10.088, 5.745, -15.441], [-6.815, 5.746, -15.439], [-5.232, 7.631, -15.069], [-11.672, 7.634, -15.065], [-3.688, 3.375, -15.067], [-0.476, 3.374, -15.067], [-10.024, 3.378, -15.035], [-6.877, 3.38, -15.031], [-2.079, 7.665, -15.017], [-2.078, 6.428, -13.574], [-8.455, 6.136, -13.56], [-6.905, 2.137, -13.561], [-0.432, 2.065, -13.549], [-9.979, 2.137, -13.554], [-3.738, 2.066, -13.549], [-11.759, 6.363, -13.537], [-5.144, 6.359, -13.535], [-8.482, 8.416, -12.345], [-12.714, 4.188, -12.032], [-8.51, 4.086, -12.052], [-4.279, 4.17, -12.034], [-4.296, 8.382, -12.002], [-12.672, 8.369, -12.011], [-2.127, 4.313, -10.512], [-10.503, 0.03, -10.541], [-6.469, 0.027, -10.54], [-2.112, 8.506, -10.503], [-10.608, 4.241, -10.452], [-6.393, 4.227, -10.464], [-10.613, 6.406, -8.954], [-10.617, 2.111, -8.932], [-6.377, 6.392, -8.959], [-6.373, 2.108, -8.931], [-2.123, 6.407, -8.917], [-2.124, 2.153, -8.951], [-8.495, 6.372, -7.501], [-8.495, 2.124, -7.501], [-4.247, 6.372, -7.501], [-4.247, 2.124, -7.501], [0.0, 6.372, -7.501], [0.0, 2.124, -7.501], [-8.495, 8.496, -6.048], [-8.495, 4.248, -6.048], [-4.247, 8.496, -6.048], [-4.247, 4.248, -6.048], [0.0, 0.0, -6.048], [0.0, 4.248, -6.048], [-10.618, 8.496, -4.501], [-10.618, 4.248, -4.501], [-6.371, 8.496, -4.501], [-6.371, 4.248, -4.501], [-2.124, 8.496, -4.501], [-2.124, 4.248, -4.501], [-10.618, 6.372, -2.952], [-10.618, 2.124, -2.952], [-6.371, 6.372, -2.952], [-6.371, 2.124, -2.952], [-2.124, 6.372, -2.952], [-2.124, 2.124, -2.952], [-8.495, 6.372, -1.5], [-8.495, 2.124, -1.5], [-4.247, 6.372, -1.5], [-4.247, 2.124, -1.5], [0.0, 6.372, -1.5], [0.0, 2.124, -1.5], [-8.495, 8.496, -0.047], [-8.495, 4.248, -0.047], [-4.247, 8.496, -0.047], [-4.247, 4.248, -0.047], [0.0, 0.0, -0.047], [0.0, 4.248, -0.047], [-10.618, 8.496, 1.5], [-10.618, 4.248, 1.5], [-6.371, 8.496, 1.5], [-6.371, 4.248, 1.5], [-2.124, 8.496, 1.5], [-2.124, 4.248, 1.5], [-10.618, 6.372, 3.048], [-10.618, 2.124, 3.048], [-6.371, 6.372, 3.048], [-6.371, 2.124, 3.048], [-2.124, 6.372, 3.048], [-2.124, 2.124, 3.048], [-8.495, 6.372, 4.501], [-8.495, 2.124, 4.501], [-4.247, 6.372, 4.501], [-4.247, 2.124, 4.501], [0.0, 6.372, 4.501], [0.0, 2.124, 4.501], [-8.495, 8.496, 5.954], [-8.495, 4.248, 5.954], [-4.247, 8.496, 5.954], [-4.247, 4.248, 5.954], [0.0, 0.0, 5.954], [0.0, 4.248, 5.954], [-10.618, 8.496, 7.501], [-10.618, 4.248, 7.501], [-6.371, 8.496, 7.501], [-6.371, 4.248, 7.501], [-2.124, 8.496, 7.501], [-2.124, 4.248, 7.501], [-10.744, 6.363, 9.051], [-10.724, 2.131, 9.043], [-6.391, 6.376, 9.031], [-6.36, 2.128, 9.031], [-2.027, 6.379, 9.042], [-2.003, 2.115, 9.054], [-4.189, 1.906, 10.402], [-8.56, 6.152, 10.402], [-8.544, 2.376, 10.434], [-4.206, 6.625, 10.434], [-0.032, 6.355, 10.692], [-12.713, 2.105, 10.699], [-8.657, 0.031, 11.215], [-4.092, 4.281, 11.218], [-12.171, 4.21, 12.244], [-0.568, 8.45, 12.247], [-3.844, 0.002, 12.323], [-8.903, 4.246, 12.327], [-2.2, 3.881, 12.992], [-10.543, 8.13, 12.997], [-6.839, 8.103, 13.003], [-5.911, 3.856, 13.005], [-2.392, 2.613, 14.528], [-10.353, 6.861, 14.532], [-7.155, 6.861, 14.546], [-5.592, 2.613, 14.546], [-0.79, 6.963, 14.667], [-11.956, 2.715, 14.672], [-8.762, 2.703, 14.678], [-3.985, 6.951, 14.674], [-10.37, 4.523, 14.977], [-2.376, 0.275, 14.972], [-8.754, 0.335, 14.988], [-3.992, 4.584, 14.983], [-11.975, 0.338, 15.051], [-0.769, 4.586, 15.048], [-5.533, 0.31, 15.075], [-7.217, 4.556, 15.077], [-10.362, 2.145, 15.148], [-2.385, 6.393, 15.143], [-3.982, 2.118, 15.152], [-8.767, 6.365, 15.156], [-0.789, 2.128, 15.16], [-11.957, 6.376, 15.163], [-7.189, 2.132, 15.226], [-5.56, 6.381, 15.223], [-2.385, 5.297, 16.662], [-10.362, 1.05, 16.67], [-3.96, 1.061, 16.666], [-8.789, 5.309, 16.672], [-7.163, 1.044, 16.68], [-5.587, 5.291, 16.675], [-11.93, 5.304, 16.677], [-0.817, 1.057, 16.676], [-2.388, 2.896, 16.987], [-10.359, 7.142, 16.994], [-7.173, 7.125, 17.001], [-5.578, 2.879, 17.0], [-0.794, 7.124, 17.038], [-11.951, 2.875, 17.042], [-8.773, 2.872, 17.049], [-3.976, 7.12, 17.042], [-8.764, 0.467, 17.351], [-3.986, 4.715, 17.344], [-10.358, 4.719, 17.351], [-2.39, 0.472, 17.344], [-0.792, 4.723, 17.367], [-11.953, 0.476, 17.372], [-5.57, 0.476, 17.382], [-7.183, 4.723, 17.383], [-10.356, 3.586, 18.75], [-8.764, 7.828, 18.732], [-0.8, 3.584, 18.737], [-11.946, 7.832, 18.74], [-3.984, 3.58, 18.723], [-2.39, 7.835, 18.739], [-7.174, 3.581, 18.747], [-5.579, 7.83, 18.742], [-0.804, 1.182, 19.087], [-11.943, 5.429, 19.09], [-3.977, 1.18, 19.085], [-2.394, 5.428, 19.082], [-7.179, 1.18, 19.103], [-5.576, 5.427, 19.09], [-10.349, 1.18, 19.098], [-8.771, 5.428, 19.095], [-11.947, 3.026, 19.438], [-10.354, 7.271, 19.426], [-2.394, 3.024, 19.416], [-0.799, 7.275, 19.433], [-5.578, 3.021, 19.424], [-3.984, 7.274, 19.434], [-8.766, 3.024, 19.452], [-7.173, 7.269, 19.426], [-11.946, 1.906, 20.813], [-10.356, 6.157, 20.816], [-2.392, 1.909, 20.803], [-0.8, 6.158, 20.808], [-5.578, 1.906, 20.808], [-3.983, 6.158, 20.809], [-8.764, 1.914, 20.856], [-7.17, 6.155, 20.813], [-2.392, 8.002, 21.144], [-0.803, 3.754, 21.142], [-5.58, 8.003, 21.148], [-3.981, 3.753, 21.138], [-8.763, 7.992, 21.152], [-7.168, 3.755, 21.153], [-11.946, 8.005, 21.149], [-10.358, 3.756, 21.158], [-0.804, 1.346, 21.492], [-11.952, 5.601, 21.499], [-3.98, 1.345, 21.49], [-2.392, 5.596, 21.499], [-7.176, 1.352, 21.524], [-5.574, 5.6, 21.497], [-10.349, 1.351, 21.525], [-8.763, 5.593, 21.51]]}, "structure_relaxed_in_r2scan": {"lattice_angstrom": [[0.0, 8.496, 0.0], [-12.742, 0.0, 0.0], [-0.304, 3.115, 40.683]], "species": ["B", "B", "B", "B", "B", "B", "B", "B", "Ta", "Ta", "Ta", "Ta", "Ta", "Ta", "Ta", "Ta", "B", "B", "B", "B", "B", "B", "B", "B", "B", "B", "B", "B", "B", "B", "B", "B", "Ta", "Ta", "Ta", "Ta", "Ta", "Ta", "Ta", "Ta", "B", "B", "B", "B", "B", "B", "B", "P", "P", "P", "P", "P", "P", "P", "P", "In", "In", "In", "In", "In", "In", "As", "As", "As", "As", "As", "As", "In", "In", "In", "In", "In", "In", "P", "P", "P", "P", "P", "P", "In", "In", "In", "In", "In", "In", "As", "As", "As", "As", "As", "As", "In", "In", "In", "In", "In", "In", "P", "P", "P", "P", "P", "P", "In", "In", "In", "In", "In", "In", "As", "As", "As", "As", "As", "As", "In", "In", "In", "In", "In", "In", "P", "P", "P", "P", "P", "P", "In", "In", "In", "In", "In", "In", "As", "As", "As", "As", "As", "As", "In", "In", "In", "In", "In", "In", "P", "P", "P", "P", "P", "P", "In", "In", "In", "In", "In", "In", "As", "As", "As", "As", "B", "B", "B", "B", "B", "B", "B", "B", "Ta", "Ta", "Ta", "Ta", "Ta", "Ta", "Ta", "Ta", "B", "B", "B", "B", "B", "B", "B", "B", "B", "B", "B", "B", "B", "B", "B", "B", "Ta", "Ta", "Ta", "Ta", "Ta", "Ta", "Ta", "Ta", "B", "B", "B", "B", "B", "B", "B", "B", "B", "B", "B", "B", "B", "B", "B", "B", "Ta", "Ta", "Ta", "Ta", "Ta", "Ta", "Ta", "Ta", "B", "B", "B", "B", "B", "B", "B", "B", "B", "B", "B", "B", "B", "B", "B", "B", "Ta", "Ta", "Ta", "Ta", "Ta", "Ta", "Ta", "Ta", "B", "B", "B", "B", "B", "B", "B", "B"], "cartesian_positions_angstrom": [[-5.263, 1.324, -17.834], [-11.653, 1.324, -17.831], [-3.676, 5.568, -17.84], [-0.496, 5.571, -17.836], [-2.085, 1.32, -17.828], [-8.458, 1.314, -17.797], [-10.05, 5.568, -17.808], [-6.868, 5.569, -17.812], [-5.26, 7.412, -17.502], [-11.652, 7.413, -17.493], [-0.496, 3.164, -17.48], [-3.673, 3.165, -17.48], [-2.086, 7.412, -17.498], [-10.065, 3.159, -17.469], [-6.853, 3.16, -17.473], [-8.46, 7.432, -17.374], [-6.854, 0.737, -17.111], [-10.059, 0.736, -17.107], [-2.085, 4.982, -17.134], [-11.64, 4.989, -17.131], [-5.274, 4.989, -17.136], [-3.676, 0.742, -17.142], [-0.497, 0.742, -17.137], [-8.46, 5.018, -17.08], [-6.792, 8.119, -15.74], [-10.124, 8.12, -15.737], [-8.457, 3.884, -15.696], [-0.504, 8.164, -15.706], [-3.67, 8.165, -15.709], [-5.279, 3.913, -15.697], [-11.636, 3.912, -15.692], [-2.085, 3.897, -15.682], [-3.659, 5.704, -15.479], [-5.272, 1.464, -15.463], [-0.516, 5.702, -15.478], [-11.644, 1.462, -15.463], [-8.457, 1.43, -15.413], [-2.087, 1.495, -15.44], [-10.1, 5.72, -15.426], [-6.814, 5.723, -15.433], [-5.244, 7.618, -15.062], [-11.674, 7.62, -15.052], [-3.69, 3.375, -15.063], [-0.484, 3.373, -15.062], [-10.041, 3.371, -15.03], [-6.872, 3.372, -15.029], [-2.087, 7.657, -15.015], [-2.091, 6.394, -13.586], [-8.456, 6.112, -13.568], [-6.855, 2.137, -13.547], [-0.471, 2.064, -13.523], [-10.054, 2.14, -13.54], [-3.704, 2.069, -13.525], [-11.726, 6.319, -13.509], [-5.193, 6.309, -13.516], [-8.477, 8.432, -12.476], [-12.697, 4.179, -12.054], [-8.49, 4.054, -12.081], [-4.283, 4.165, -12.047], [-4.306, 8.35, -12.04], [-12.658, 8.346, -12.038], [-2.118, 4.318, -10.529], [-10.481, 0.032, -10.576], [-6.486, 0.031, -10.576], [-2.113, 8.495, -10.531], [-10.592, 4.238, -10.457], [-6.39, 4.23, -10.454], [-10.613, 6.414, -8.982], [-10.616, 2.098, -8.954], [-6.376, 6.41, -8.983], [-6.373, 2.094, -8.95], [-2.123, 6.407, -8.934], [-2.122, 2.147, -8.981], [-8.495, 6.372, -7.501], [-8.495, 2.124, -7.501], [-4.247, 6.372, -7.501], [-4.247, 2.124, -7.501], [0.0, 6.372, -7.501], [0.0, 2.124, -7.501], [-8.495, 8.496, -6.048], [-8.495, 4.248, -6.048], [-4.247, 8.496, -6.048], [-4.247, 4.248, -6.048], [0.0, 0.0, -6.048], [0.0, 4.248, -6.048], [-10.618, 8.496, -4.501], [-10.618, 4.248, -4.501], [-6.371, 8.496, -4.501], [-6.371, 4.248, -4.501], [-2.124, 8.496, -4.501], [-2.124, 4.248, -4.501], [-10.618, 6.372, -2.952], [-10.618, 2.124, -2.952], [-6.371, 6.372, -2.952], [-6.371, 2.124, -2.952], [-2.124, 6.372, -2.952], [-2.124, 2.124, -2.952], [-8.495, 6.372, -1.5], [-8.495, 2.124, -1.5], [-4.247, 6.372, -1.5], [-4.247, 2.124, -1.5], [0.0, 6.372, -1.5], [0.0, 2.124, -1.5], [-8.495, 8.496, -0.047], [-8.495, 4.248, -0.047], [-4.247, 8.496, -0.047], [-4.247, 4.248, -0.047], [0.0, 0.0, -0.047], [0.0, 4.248, -0.047], [-10.618, 8.496, 1.5], [-10.618, 4.248, 1.5], [-6.371, 8.496, 1.5], [-6.371, 4.248, 1.5], [-2.124, 8.496, 1.5], [-2.124, 4.248, 1.5], [-10.618, 6.372, 3.048], [-10.618, 2.124, 3.048], [-6.371, 6.372, 3.048], [-6.371, 2.124, 3.048], [-2.124, 6.372, 3.048], [-2.124, 2.124, 3.048], [-8.495, 6.372, 4.501], [-8.495, 2.124, 4.501], [-4.247, 6.372, 4.501], [-4.247, 2.124, 4.501], [0.0, 6.372, 4.501], [0.0, 2.124, 4.501], [-8.495, 8.496, 5.954], [-8.495, 4.248, 5.954], [-4.247, 8.496, 5.954], [-4.247, 4.248, 5.954], [0.0, 0.0, 5.954], [0.0, 4.248, 5.954], [-10.618, 8.496, 7.501], [-10.618, 4.248, 7.501], [-6.371, 8.496, 7.501], [-6.371, 4.248, 7.501], [-2.124, 8.496, 7.501], [-2.124, 4.248, 7.501], [-10.742, 6.361, 9.084], [-10.733, 2.129, 9.062], [-6.394, 6.373, 9.048], [-6.35, 2.125, 9.049], [-2.012, 6.376, 9.062], [-2.002, 2.114, 9.086], [-4.19, 1.907, 10.44], [-8.554, 6.152, 10.438], [-8.544, 2.382, 10.424], [-4.201, 6.632, 10.423], [-0.025, 6.339, 10.727], [-12.717, 2.093, 10.729], [-8.663, 0.046, 11.24], [-4.084, 4.298, 11.244], [-12.118, 4.2, 12.269], [-0.627, 8.446, 12.267], [-3.814, -0.027, 12.334], [-8.926, 4.219, 12.336], [-2.179, 3.917, 12.974], [-10.563, 8.163, 12.978], [-6.817, 8.115, 12.975], [-5.933, 3.874, 12.975], [-2.389, 2.634, 14.519], [-10.357, 6.882, 14.526], [-7.153, 6.889, 14.542], [-5.598, 2.638, 14.536], [-0.787, 6.992, 14.68], [-11.957, 2.742, 14.682], [-8.762, 2.731, 14.669], [-3.985, 6.978, 14.664], [-10.378, 4.564, 14.987], [-2.367, 0.318, 14.985], [-8.762, 0.382, 14.967], [-3.988, 4.632, 14.962], [-11.954, 0.378, 15.052], [-0.786, 4.626, 15.05], [-5.559, 0.362, 15.074], [-7.192, 4.607, 15.078], [-10.358, 2.177, 15.137], [-2.387, 6.425, 15.138], [-3.984, 2.141, 15.166], [-8.764, 6.388, 15.176], [-0.791, 2.146, 15.169], [-11.954, 6.396, 15.173], [-7.185, 2.162, 15.217], [-5.564, 6.412, 15.219], [-2.384, 5.309, 16.646], [-10.361, 1.06, 16.655], [-3.956, 1.073, 16.649], [-8.791, 5.319, 16.659], [-7.158, 1.058, 16.663], [-5.59, 5.306, 16.659], [-11.929, 5.318, 16.673], [-0.814, 1.07, 16.67], [-2.392, 2.884, 17.008], [-10.356, 7.131, 17.018], [-7.175, 7.132, 17.025], [-5.577, 2.884, 17.02], [-0.796, 7.142, 17.041], [-11.948, 2.893, 17.041], [-8.771, 2.898, 17.038], [-3.976, 7.148, 17.034], [-8.765, 0.471, 17.327], [-3.982, 4.721, 17.32], [-10.358, 4.726, 17.356], [-2.387, 0.48, 17.343], [-0.792, 4.731, 17.361], [-11.951, 0.482, 17.366], [-5.574, 0.481, 17.376], [-7.18, 4.729, 17.38], [-10.354, 3.593, 18.748], [-8.764, 7.84, 18.719], [-0.802, 3.588, 18.724], [-11.946, 7.837, 18.733], [-3.983, 3.589, 18.706], [-2.388, 7.845, 18.737], [-7.168, 3.585, 18.738], [-5.581, 7.835, 18.734], [-0.796, 1.186, 19.099], [-11.944, 5.428, 19.107], [-3.984, 1.182, 19.087], [-2.39, 5.421, 19.08], [-7.174, 1.186, 19.092], [-5.587, 5.431, 19.085], [-10.346, 1.176, 19.093], [-8.765, 5.441, 19.106], [-11.943, 3.02, 19.431], [-10.356, 7.266, 19.419], [-2.394, 3.02, 19.402], [-0.797, 7.266, 19.426], [-5.574, 3.025, 19.418], [-3.984, 7.264, 19.425], [-8.764, 3.014, 19.447], [-7.174, 7.272, 19.422], [-11.943, 1.893, 20.803], [-10.356, 6.138, 20.804], [-2.392, 1.892, 20.786], [-0.803, 6.14, 20.802], [-5.577, 1.89, 20.788], [-3.982, 6.141, 20.799], [-8.762, 1.896, 20.849], [-7.165, 6.138, 20.799], [-2.393, 7.966, 21.125], [-0.797, 3.714, 21.115], [-5.574, 7.968, 21.129], [-3.991, 3.718, 21.113], [-8.755, 7.953, 21.119], [-7.178, 3.714, 21.141], [-11.949, 7.967, 21.128], [-10.349, 3.721, 21.147], [-0.804, 1.317, 21.482], [-11.947, 5.57, 21.496], [-3.977, 1.314, 21.473], [-2.392, 5.569, 21.489], [-7.175, 1.321, 21.507], [-5.576, 5.573, 21.491], [-10.348, 1.318, 21.511], [-8.761, 5.566, 21.508]]}}, {"contact_face": "(10-10)", "contact_strains_percent": [6.4, -0.4], "area_angstrom2": 108.3, "formula": "As32B99In54P31Ta60", "electron_barrier_eV": -0.03, "hole_barrier_eV": 0.78, "interface_energy_J_per_m2": 1.26, "rough_electron_barriers_at_the_semiconductors_upper_and_lower_faces_from_the_field_in_its_middle_eV": [0.03, -0.08], "k_mesh": [4, 2, 1], "largest_force_eV_per_angstrom": 0.267, "relaxation_settled": true, "thickest_mixed_layer_angstrom": 0.0, "contact_atoms": 159, "contact_atoms_over_3.6_angstrom_from_the_semiconductors": 105, "structure_from_the_learned_potential": {"lattice_angstrom": [[8.495, 4.248, 0.0], [-8.495, 8.496, 0.0], [-1.421, 4.33, 43.477]], "species": ["Ta", "Ta", "Ta", "Ta", "Ta", "Ta", "Ta", "Ta", "Ta", "Ta", "B", "B", "B", "B", "B", "B", "B", "B", "B", "B", "B", "B", "B", "B", "B", "B", "B", "B", "B", "Ta", "Ta", "Ta", "Ta", "Ta", "Ta", "Ta", "Ta", "Ta", "Ta", "P", "P", "P", "P", "P", "P", "As", "In", "In", "In", "In", "In", "In", "As", "As", "As", "As", "As", "As", "In", "In", "In", "In", "In", "In", "P", "P", "P", "P", "P", "P", "In", "In", "In", "In", "In", "In", "As", "As", "As", "As", "As", "As", "In", "In", "In", "In", "In", "In", "P", "P", "P", "P", "P", "P", "In", "In", "In", "In", "In", "In", "As", "As", "As", "As", "As", "As", "In", "In", "In", "In", "In", "In", "P", "P", "P", "P", "P", "P", "In", "In", "In", "In", "In", "In", "As", "As", "As", "As", "As", "As", "In", "In", "In", "In", "In", "In", "P", "P", "P", "P", "P", "P", "In", "In", "In", "In", "In", "In", "As", "As", "As", "As", "As", "As", "As", "P", "Ta", "Ta", "Ta", "Ta", "Ta", "Ta", "Ta", "Ta", "Ta", "Ta", "B", "B", "B", "B", "B", "B", "B", "B", "B", "B", "B", "B", "B", "B", "B", "B", "B", "B", "B", "B", "Ta", "Ta", "Ta", "Ta", "Ta", "Ta", "Ta", "Ta", "Ta", "Ta", "B", "B", "B", "B", "B", "B", "B", "B", "B", "B", "B", "B", "B", "B", "B", "B", "B", "B", "B", "B", "Ta", "Ta", "Ta", "Ta", "Ta", "Ta", "Ta", "Ta", "Ta", "Ta", "B", "B", "B", "B", "B", "B", "B", "B", "B", "B", "B", "B", "B", "B", "B", "B", "B", "B", "B", "B", "Ta", "Ta", "Ta", "Ta", "Ta", "Ta", "Ta", "Ta", "Ta", "Ta", "B", "B", "B", "B", "B", "B", "B", "B", "B", "B", "B", "B", "B", "B", "B", "B", "B", "B", "B", "B"], "cartesian_positions_angstrom": [[-3.65, 4.301, -17.628], [-6.192, 8.101, -17.621], [1.384, 9.397, -17.608], [7.368, 4.747, -17.586], [-2.798, 7.248, -17.593], [3.999, 5.59, -17.581], [-0.236, 3.44, -17.581], [0.567, 6.42, -17.579], [3.213, 2.593, -17.563], [-2.017, 10.261, -17.563], [-4.944, 6.182, -16.728], [2.679, 7.509, -16.722], [-4.073, 9.149, -16.708], [1.04, 1.513, -16.711], [0.126, 11.329, -16.706], [-0.724, 8.338, -16.703], [1.89, 4.508, -16.689], [-1.52, 5.329, -16.679], [-2.356, 2.415, -16.674], [5.271, 3.697, -16.66], [-4.496, 7.666, -15.88], [1.491, 2.992, -15.846], [-0.314, 9.838, -15.85], [-1.126, 6.827, -15.844], [5.682, 5.185, -15.828], [2.282, 6.024, -15.836], [3.076, 8.983, -15.793], [-7.882, 8.54, -15.788], [-1.927, 3.861, -15.724], [-6.652, 6.631, -15.124], [-5.729, 9.555, -15.102], [4.376, 7.145, -15.097], [-3.277, 5.725, -15.075], [0.942, 7.912, -15.081], [-2.404, 8.727, -15.053], [-1.547, 11.795, -15.019], [-0.614, 1.921, -15.008], [0.213, 4.906, -14.998], [3.562, 4.118, -14.979], [-3.655, 10.654, -13.917], [1.525, 2.87, -13.838], [-4.658, 7.457, -13.809], [2.302, 6.122, -13.808], [-0.145, 10.022, -13.791], [-1.186, 6.741, -13.786], [5.667, 5.422, -13.632], [-4.079, 4.216, -12.454], [-0.051, 0.288, -12.452], [-0.141, 4.373, -12.153], [0.052, 8.292, -11.836], [4.197, 3.905, -11.795], [-4.234, 9.02, -11.777], [2.352, 8.522, -10.627], [-6.527, 8.588, -10.588], [-2.221, 4.183, -10.54], [6.494, 4.182, -10.51], [1.98, 4.283, -10.476], [-2.106, 8.479, -10.376], [2.148, 6.434, -8.95], [-6.37, 6.405, -9.008], [-2.099, 10.649, -8.876], [-2.128, 2.066, -8.948], [-2.139, 6.272, -8.921], [2.09, 2.152, -8.922], [4.247, 6.372, -7.501], [-4.247, 6.372, -7.501], [0.0, 10.62, -7.501], [0.0, 2.124, -7.501], [0.0, 6.372, -7.501], [4.247, 2.124, -7.501], [-4.247, 4.248, -6.048], [-4.247, 8.496, -6.048], [0.0, 0.0, -6.048], [0.0, 4.248, -6.048], [0.0, 8.496, -6.048], [4.247, 4.248, -6.048], [2.124, 8.496, -4.501], [-6.371, 8.496, -4.501], [6.371, 4.248, -4.501], [-2.124, 4.248, -4.501], [-2.124, 8.496, -4.501], [2.124, 4.248, -4.501], [2.124, 6.372, -2.952], [-6.371, 6.372, -2.952], [-2.124, 10.62, -2.952], [-2.124, 2.124, -2.952], [-2.124, 6.372, -2.952], [2.124, 2.124, -2.952], [4.247, 6.372, -1.5], [-4.247, 6.372, -1.5], [0.0, 10.62, -1.5], [0.0, 2.124, -1.5], [0.0, 6.372, -1.5], [4.247, 2.124, -1.5], [-4.247, 4.248, -0.047], [-4.247, 8.496, -0.047], [0.0, 0.0, -0.047], [0.0, 4.248, -0.047], [0.0, 8.496, -0.047], [4.247, 4.248, -0.047], [2.124, 8.496, 1.5], [-6.371, 8.496, 1.5], [6.371, 4.248, 1.5], [-2.124, 4.248, 1.5], [-2.124, 8.496, 1.5], [2.124, 4.248, 1.5], [2.124, 6.372, 3.048], [-6.371, 6.372, 3.048], [-2.124, 10.62, 3.048], [-2.124, 2.124, 3.048], [-2.124, 6.372, 3.048], [2.124, 2.124, 3.048], [4.247, 6.372, 4.501], [-4.247, 6.372, 4.501], [0.0, 10.62, 4.501], [0.0, 2.124, 4.501], [0.0, 6.372, 4.501], [4.247, 2.124, 4.501], [-4.247, 4.248, 5.954], [-4.247, 8.496, 5.954], [0.0, 0.0, 5.954], [0.0, 4.248, 5.954], [0.0, 8.496, 5.954], [4.247, 4.248, 5.954], [2.124, 8.496, 7.501], [-6.371, 8.496, 7.501], [6.371, 4.248, 7.501], [-2.124, 4.248, 7.501], [-2.124, 8.496, 7.501], [2.124, 4.248, 7.501], [1.998, 6.337, 9.028], [-6.25, 6.401, 9.028], [-2.185, 10.609, 9.014], [-2.036, 2.139, 9.025], [-2.134, 6.367, 9.095], [2.081, 2.128, 9.063], [4.226, 6.401, 10.278], [0.028, 10.589, 10.314], [-4.294, 10.616, 10.538], [-0.042, 6.142, 10.619], [-4.218, 6.571, 10.627], [0.024, 2.2, 10.632], [0.116, 8.428, 11.683], [-4.319, 4.274, 11.712], [4.465, 4.35, 11.761], [8.29, 4.174, 11.785], [-4.169, 8.781, 12.424], [-0.017, 4.13, 12.551], [2.132, 8.387, 13.326], [-2.55, 3.401, 13.356], [-1.643, 9.197, 13.368], [6.374, 4.174, 13.892], [-7.262, 7.438, 13.991], [3.034, 5.156, 14.0], [2.121, 2.048, 14.02], [-3.771, 6.624, 14.27], [-5.124, 8.574, 15.413], [-0.91, 10.721, 15.413], [5.207, 6.116, 15.416], [0.949, 4.014, 15.432], [2.562, 9.862, 15.434], [1.793, 6.978, 15.46], [0.029, 0.951, 15.46], [4.249, 3.14, 15.466], [-1.76, 7.786, 15.491], [-2.524, 4.803, 15.5], [-0.391, 5.891, 16.096], [-1.175, 2.892, 16.18], [-3.028, 9.692, 16.192], [0.415, 8.838, 16.191], [3.877, 7.994, 16.225], [2.14, 2.05, 16.222], [-7.229, 7.545, 16.243], [3.031, 5.043, 16.265], [6.395, 4.166, 16.281], [-3.822, 6.704, 16.286], [0.02, 7.354, 17.075], [-0.785, 4.394, 17.075], [0.842, 10.312, 17.091], [-6.787, 9.04, 17.095], [6.841, 5.661, 17.101], [-2.549, 11.17, 17.103], [2.579, 3.549, 17.105], [3.458, 6.519, 17.111], [-3.416, 8.216, 17.125], [-4.234, 5.214, 17.142], [-4.69, 10.118, 17.992], [0.464, 2.472, 17.992], [4.71, 4.594, 18.001], [-0.414, 12.235, 18.0], [-1.263, 9.267, 18.009], [-5.527, 7.133, 18.011], [1.292, 5.455, 18.01], [-2.911, 3.311, 18.015], [2.13, 8.417, 18.02], [-2.084, 6.291, 18.026], [3.431, 6.512, 18.884], [-0.807, 4.386, 18.87], [-4.224, 5.227, 18.895], [0.856, 10.324, 18.879], [0.018, 7.354, 18.873], [-3.394, 8.203, 18.886], [-6.787, 9.05, 18.879], [6.831, 5.656, 18.884], [-2.54, 11.171, 18.883], [2.57, 3.54, 18.882], [3.85, 7.992, 19.76], [-0.395, 5.87, 19.762], [-3.805, 6.716, 19.76], [-7.212, 7.563, 19.759], [0.437, 8.84, 19.758], [-2.967, 9.687, 19.756], [2.138, 2.045, 19.758], [-1.238, 2.896, 19.758], [6.39, 4.165, 19.759], [2.996, 5.025, 19.754], [2.558, 9.902, 20.638], [-1.672, 7.778, 20.636], [-5.09, 8.627, 20.632], [0.016, 0.983, 20.634], [-0.834, 10.751, 20.636], [4.262, 3.105, 20.632], [0.87, 3.959, 20.633], [-2.511, 4.808, 20.635], [5.123, 6.082, 20.636], [1.717, 6.931, 20.638], [3.845, 7.996, 21.51], [-0.396, 5.869, 21.52], [-3.802, 6.719, 21.51], [-7.21, 7.565, 21.514], [0.447, 8.839, 21.518], [-2.955, 9.686, 21.508], [2.138, 2.041, 21.51], [-1.258, 2.898, 21.515], [6.384, 4.168, 21.512], [2.995, 5.018, 21.508], [-4.225, 5.236, 22.379], [0.03, 7.354, 22.392], [-3.376, 8.201, 22.379], [-6.785, 9.051, 22.38], [0.866, 10.326, 22.387], [-2.535, 11.173, 22.379], [2.565, 3.526, 22.374], [-0.829, 4.382, 22.386], [6.803, 5.658, 22.383], [3.42, 6.507, 22.382], [-5.502, 7.143, 23.253], [-1.253, 9.262, 23.26], [-4.648, 10.11, 23.247], [0.433, 2.468, 23.249], [-0.427, 12.238, 23.255], [4.676, 4.592, 23.256], [1.318, 5.441, 23.259], [-2.102, 6.295, 23.258], [-2.978, 3.327, 23.262], [2.166, 8.42, 23.265], [-4.225, 5.244, 24.139], [0.046, 7.35, 24.149], [-3.367, 8.2, 24.134], [-6.792, 9.05, 24.128], [0.865, 10.327, 24.139], [-2.535, 11.17, 24.132], [2.571, 3.517, 24.123], [-0.836, 4.385, 24.136], [6.78, 5.665, 24.138], [3.421, 6.507, 24.142], [-3.794, 6.726, 25.018], [0.46, 8.839, 25.024], [-2.946, 9.675, 25.015], [2.137, 2.031, 24.994], [-7.219, 7.573, 25.003], [6.364, 4.172, 25.008], [2.998, 4.998, 25.017], [-0.391, 5.864, 25.009], [-1.283, 2.904, 25.006], [3.844, 8.01, 25.04]]}, "structure_relaxed_in_r2scan": {"lattice_angstrom": [[8.495, 4.248, 0.0], [-8.495, 8.496, 0.0], [-1.303, 4.369, 43.543]], "species": ["Ta", "Ta", "Ta", "Ta", "Ta", "Ta", "Ta", "Ta", "Ta", "Ta", "B", "B", "B", "B", "B", "B", "B", "B", "B", "B", "B", "B", "B", "B", "B", "B", "B", "B", "B", "Ta", "Ta", "Ta", "Ta", "Ta", "Ta", "Ta", "Ta", "Ta", "Ta", "P", "P", "P", "P", "P", "P", "As", "In", "In", "In", "In", "In", "In", "As", "As", "As", "As", "As", "As", "In", "In", "In", "In", "In", "In", "P", "P", "P", "P", "P", "P", "In", "In", "In", "In", "In", "In", "As", "As", "As", "As", "As", "As", "In", "In", "In", "In", "In", "In", "P", "P", "P", "P", "P", "P", "In", "In", "In", "In", "In", "In", "As", "As", "As", "As", "As", "As", "In", "In", "In", "In", "In", "In", "P", "P", "P", "P", "P", "P", "In", "In", "In", "In", "In", "In", "As", "As", "As", "As", "As", "As", "In", "In", "In", "In", "In", "In", "P", "P", "P", "P", "P", "P", "In", "In", "In", "In", "In", "In", "As", "As", "As", "As", "As", "As", "As", "P", "Ta", "Ta", "Ta", "Ta", "Ta", "Ta", "Ta", "Ta", "Ta", "Ta", "B", "B", "B", "B", "B", "B", "B", "B", "B", "B", "B", "B", "B", "B", "B", "B", "B", "B", "B", "B", "Ta", "Ta", "Ta", "Ta", "Ta", "Ta", "Ta", "Ta", "Ta", "Ta", "B", "B", "B", "B", "B", "B", "B", "B", "B", "B", "B", "B", "B", "B", "B", "B", "B", "B", "B", "B", "Ta", "Ta", "Ta", "Ta", "Ta", "Ta", "Ta", "Ta", "Ta", "Ta", "B", "B", "B", "B", "B", "B", "B", "B", "B", "B", "B", "B", "B", "B", "B", "B", "B", "B", "B", "B", "Ta", "Ta", "Ta", "Ta", "Ta", "Ta", "Ta", "Ta", "Ta", "Ta", "B", "B", "B", "B", "B", "B", "B", "B", "B", "B", "B", "B", "B", "B", "B", "B", "B", "B", "B", "B"], "cartesian_positions_angstrom": [[-3.77, 4.262, -17.631], [-6.295, 8.069, -17.64], [1.226, 9.352, -17.644], [7.266, 4.694, -17.607], [-2.874, 7.226, -17.641], [3.839, 5.534, -17.601], [-0.278, 3.401, -17.606], [0.477, 6.378, -17.649], [3.088, 2.552, -17.592], [-2.139, 10.214, -17.588], [-5.059, 6.15, -16.749], [2.556, 7.478, -16.746], [-4.188, 9.133, -16.698], [0.957, 1.465, -16.73], [-0.003, 11.289, -16.736], [-0.839, 8.29, -16.735], [1.79, 4.475, -16.716], [-1.623, 5.28, -16.73], [-2.471, 2.372, -16.699], [5.15, 3.636, -16.656], [-4.588, 7.619, -15.876], [1.399, 2.958, -15.864], [-0.441, 9.797, -15.866], [-1.24, 6.776, -15.896], [5.564, 5.153, -15.84], [2.164, 5.99, -15.869], [2.939, 8.963, -15.838], [-7.978, 8.489, -15.814], [-2.004, 3.806, -15.782], [-6.782, 6.593, -15.15], [-5.858, 9.526, -15.103], [4.25, 7.129, -15.118], [-3.384, 5.677, -15.106], [0.826, 7.866, -15.092], [-2.495, 8.694, -15.065], [-1.628, 11.728, -15.036], [-0.698, 1.854, -15.049], [0.113, 4.88, -15.062], [3.426, 4.09, -14.987], [-3.784, 10.626, -13.86], [1.316, 2.898, -13.816], [-4.815, 7.383, -13.809], [2.214, 6.112, -13.818], [-0.248, 9.89, -13.802], [-1.324, 6.69, -13.863], [5.645, 5.49, -13.639], [-4.017, 4.252, -12.465], [-0.121, 0.23, -12.443], [0.074, 4.949, -11.868], [0.233, 7.855, -11.764], [4.202, 3.946, -11.868], [-4.179, 8.918, -11.796], [2.447, 8.602, -10.6], [-6.519, 8.582, -10.627], [-2.112, 4.185, -10.6], [6.463, 4.18, -10.504], [2.118, 4.256, -10.365], [-2.012, 8.498, -10.443], [2.176, 6.495, -8.959], [-6.362, 6.435, -9.01], [-2.104, 10.611, -8.904], [-2.127, 2.088, -8.982], [-2.156, 6.299, -8.974], [2.1, 2.088, -8.915], [4.247, 6.372, -7.501], [-4.247, 6.372, -7.501], [0.0, 10.62, -7.501], [0.0, 2.124, -7.501], [0.0, 6.372, -7.501], [4.247, 2.124, -7.501], [-4.247, 4.248, -6.048], [-4.247, 8.496, -6.048], [0.0, 0.0, -6.048], [0.0, 4.248, -6.048], [0.0, 8.496, -6.048], [4.247, 4.248, -6.048], [2.124, 8.496, -4.501], [-6.371, 8.496, -4.501], [6.371, 4.248, -4.501], [-2.124, 4.248, -4.501], [-2.124, 8.496, -4.501], [2.124, 4.248, -4.501], [2.124, 6.372, -2.952], [-6.371, 6.372, -2.952], [-2.124, 10.62, -2.952], [-2.124, 2.124, -2.952], [-2.124, 6.372, -2.952], [2.124, 2.124, -2.952], [4.247, 6.372, -1.5], [-4.247, 6.372, -1.5], [0.0, 10.62, -1.5], [0.0, 2.124, -1.5], [0.0, 6.372, -1.5], [4.247, 2.124, -1.5], [-4.247, 4.248, -0.047], [-4.247, 8.496, -0.047], [0.0, 0.0, -0.047], [0.0, 4.248, -0.047], [0.0, 8.496, -0.047], [4.247, 4.248, -0.047], [2.124, 8.496, 1.5], [-6.371, 8.496, 1.5], [6.371, 4.248, 1.5], [-2.124, 4.248, 1.5], [-2.124, 8.496, 1.5], [2.124, 4.248, 1.5], [2.124, 6.372, 3.048], [-6.371, 6.372, 3.048], [-2.124, 10.62, 3.048], [-2.124, 2.124, 3.048], [-2.124, 6.372, 3.048], [2.124, 2.124, 3.048], [4.247, 6.372, 4.501], [-4.247, 6.372, 4.501], [0.0, 10.62, 4.501], [0.0, 2.124, 4.501], [0.0, 6.372, 4.501], [4.247, 2.124, 4.501], [-4.247, 4.248, 5.954], [-4.247, 8.496, 5.954], [0.0, 0.0, 5.954], [0.0, 4.248, 5.954], [0.0, 8.496, 5.954], [4.247, 4.248, 5.954], [2.124, 8.496, 7.501], [-6.371, 8.496, 7.501], [6.371, 4.248, 7.501], [-2.124, 4.248, 7.501], [-2.124, 8.496, 7.501], [2.124, 4.248, 7.501], [1.993, 6.337, 9.039], [-6.267, 6.4, 9.038], [-2.174, 10.612, 9.02], [-2.034, 2.138, 9.04], [-2.126, 6.367, 9.108], [2.078, 2.129, 9.063], [4.222, 6.391, 10.284], [0.025, 10.608, 10.334], [-4.296, 10.615, 10.52], [-0.04, 6.167, 10.632], [-4.228, 6.529, 10.625], [0.031, 2.222, 10.625], [0.079, 8.451, 11.724], [-4.318, 4.236, 11.749], [4.449, 4.334, 11.761], [8.307, 4.21, 11.783], [-4.197, 8.698, 12.314], [-0.018, 4.163, 12.557], [2.113, 8.391, 13.329], [-2.513, 3.39, 13.368], [-1.725, 9.191, 13.383], [6.368, 4.17, 13.809], [-7.253, 7.38, 13.971], [3.029, 5.226, 14.001], [2.145, 2.043, 14.031], [-3.767, 6.631, 14.313], [-5.107, 8.556, 15.412], [-0.935, 10.762, 15.423], [5.24, 6.083, 15.434], [0.935, 4.009, 15.455], [2.582, 9.859, 15.468], [1.764, 6.974, 15.486], [0.009, 0.94, 15.466], [4.277, 3.151, 15.487], [-1.759, 7.779, 15.51], [-2.529, 4.789, 15.538], [-0.401, 5.897, 16.166], [-1.168, 2.887, 16.203], [-3.024, 9.686, 16.229], [0.41, 8.842, 16.223], [3.882, 7.982, 16.25], [2.13, 2.056, 16.24], [-7.215, 7.551, 16.274], [3.03, 5.028, 16.293], [6.402, 4.163, 16.332], [-3.812, 6.687, 16.332], [0.013, 7.361, 17.108], [-0.79, 4.385, 17.1], [0.85, 10.317, 17.111], [-6.778, 9.049, 17.107], [6.85, 5.659, 17.14], [-2.551, 11.165, 17.141], [2.573, 3.533, 17.118], [3.439, 6.512, 17.119], [-3.407, 8.209, 17.145], [-4.22, 5.205, 17.169], [-4.698, 10.108, 18.013], [0.466, 2.471, 18.03], [4.692, 4.587, 18.051], [-0.366, 12.242, 18.047], [-1.256, 9.284, 18.031], [-5.545, 7.139, 18.064], [1.281, 5.436, 18.048], [-2.918, 3.294, 18.049], [2.139, 8.418, 18.037], [-2.063, 6.285, 18.086], [3.433, 6.508, 18.914], [-0.804, 4.379, 18.913], [-4.226, 5.225, 18.927], [0.872, 10.32, 18.912], [0.023, 7.354, 18.912], [-3.393, 8.198, 18.918], [-6.774, 9.053, 18.913], [6.836, 5.657, 18.922], [-2.538, 11.165, 18.921], [2.567, 3.529, 18.909], [3.857, 7.987, 19.786], [-0.383, 5.864, 19.794], [-3.803, 6.716, 19.784], [-7.205, 7.564, 19.789], [0.441, 8.84, 19.786], [-2.97, 9.688, 19.783], [2.139, 2.039, 19.784], [-1.228, 2.893, 19.791], [6.395, 4.156, 19.786], [2.995, 5.022, 19.778], [2.563, 9.894, 20.676], [-1.671, 7.779, 20.672], [-5.083, 8.622, 20.683], [0.007, 0.977, 20.68], [-0.795, 10.754, 20.689], [4.24, 3.098, 20.667], [0.888, 3.951, 20.682], [-2.513, 4.806, 20.688], [5.137, 6.084, 20.68], [1.718, 6.932, 20.682], [3.85, 7.994, 21.54], [-0.392, 5.866, 21.556], [-3.797, 6.716, 21.54], [-7.202, 7.562, 21.55], [0.458, 8.834, 21.555], [-2.945, 9.684, 21.539], [2.14, 2.034, 21.542], [-1.257, 2.898, 21.555], [6.378, 4.164, 21.544], [3.0, 5.018, 21.534], [-4.215, 5.235, 22.421], [0.042, 7.35, 22.426], [-3.374, 8.203, 22.415], [-6.777, 9.045, 22.416], [0.889, 10.318, 22.424], [-2.538, 11.175, 22.412], [2.569, 3.522, 22.413], [-0.817, 4.38, 22.423], [6.799, 5.656, 22.419], [3.428, 6.504, 22.417], [-5.47, 7.15, 23.28], [-1.252, 9.252, 23.279], [-4.653, 10.105, 23.281], [0.463, 2.472, 23.281], [-0.417, 12.235, 23.277], [4.642, 4.587, 23.292], [1.365, 5.445, 23.282], [-2.129, 6.285, 23.284], [-3.024, 3.313, 23.294], [2.224, 8.422, 23.302], [-4.224, 5.242, 24.195], [0.073, 7.343, 24.183], [-3.357, 8.195, 24.181], [-6.786, 9.047, 24.17], [0.875, 10.325, 24.174], [-2.526, 11.167, 24.168], [2.581, 3.518, 24.17], [-0.83, 4.38, 24.171], [6.764, 5.662, 24.174], [3.425, 6.506, 24.193], [-3.785, 6.723, 25.067], [0.478, 8.837, 25.047], [-2.93, 9.669, 25.043], [2.139, 2.036, 25.036], [-7.214, 7.571, 25.034], [6.366, 4.164, 25.037], [3.005, 5.008, 25.072], [-0.376, 5.86, 25.038], [-1.285, 2.902, 25.032], [3.84, 8.001, 25.096]]}}], "notes_on_the_results": {"notes": ["in cells 1, 2 and 3 the two interfaces together are rich in the semiconductor's anions, as the search could choose among a face's endings and add atoms; a real contact with fewer to draw on could have another barrier", "at electron barriers under 0.10 eV the Fermi level is inside r²SCAN's own conduction band, whose electrons may hold the barrier up", "the search could add or remove atoms at the chemical potentials given, as if from a reservoir, and the interface energy includes what that gained; had the two crystals been their only source, with pure elements left over or the alloy's proportions shifted, the same cells would give 1.91 J/m², or less if those elements reacted in turn", "along (001) this ordered alloy is a stack of pure planes, and the search tried only three of each face's four endings, so which parent compound's layer meets the contact, and a surplus of up to a plane, may come from that limit or from only a slight preference"]}, "run_times": ["structure search with the learned potential PET-MAD, 7 runs (128 to 286 atoms): 745 to 1,918 s each on 16 vCPUs (AMD EPYC).", "r²SCAN relaxation in our DFT code (242 atoms): 474 s on 16 vCPUs (AMD EPYC).", "r²SCAN single point in our DFT code (242 atoms): 688 s on 60 vCPUs (Intel Xeon).", "r²SCAN relaxation in our DFT code, 2 runs (257 to 276 atoms): 257 to 2,078 s each on 60 vCPUs (AMD EPYC, Intel Xeon).", "r²SCAN single point in our DFT code, 2 runs (257 to 276 atoms): 221 to 227 s each on 60 vCPUs (AMD EPYC, Intel Xeon)."]}